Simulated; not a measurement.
{"formula": "Cu2NiO4", "space_group": "I4_1/a", "property": "effective masses", "method": {"name": "r²SCAN+U without spin–orbit coupling or phonons, as the bare bands' conductivity masses, averaged over each edge's carriers at 300 K", "program": "The DFT code and BoltzTraP2 26.3.1"}, "notes": ["A carrier's mass is the harmonic mean over directions.", "The distance to the next band is the least at one k-point, among the states within 0.1 eV of the edge.", "The moments are held in their order, which a real crystal may have lost at 300 K. Another order, even of nearly the same energy, can halve or double a heavy mass.", "These masses can depend strongly on the U, and with the same U two codes differed by a quarter in one of our tests. Real carriers in such a crystal may hop as small polarons, which are left out.", "Coordinates of k are in the reciprocal axes of the conventional cell.", "The remaining notes are on the crystal's structure and ground state.", "r²SCAN binds monovalent Cu in oxides too weakly against divalent Cu and the metal, by about 0.1 eV for each Cu atom in our test against measurement. So it makes Cu₂O unstable against CuO and Cu, though the real one is stable.", "In our tests on oxides of divalent Mn or Ni, the gap in r²SCAN with a U was mostly too narrow, by up to 1.8 eV.", "r²SCAN+U can choose the wrong magnetic order, or give one to a crystal that really has none."], "caution": "Some of these results are doubtful; see the notes after them.", "values": {"electron_mass_mₑ": 6.0, "electron_masses_by_direction_mₑ": {"in the ab plane": 5.8, "along c": 6.3}, "electron_density_of_states_mass_mₑ": 8.6, "effective_density_of_conduction_states_at_300_K_per_cm3": 6.3e+20, "conduction_bottom_at": "Γ", "distance_to_the_next_conduction_band_of_its_spin_eV": 0.33, "hole_mass_mₑ": 7.1, "hole_masses_by_direction_mₑ": {"in the ab plane": 5.1, "along c": 31}, "hole_density_of_states_mass_mₑ": 11, "effective_density_of_valence_states_at_300_K_per_cm3": 9.4e+20, "valence_top_at": "zone-boundary point k = (0.5, 0.5, 0)", "distance_to_the_next_valence_band_of_its_spin_eV": 0.33}, "structure": {"origin_choice": 2, "cell": {"a": 5.286, "c": 9.634}, "sites": [["Cu", "8c", 0, 0, 0], ["Ni", "4b", 0, 0.25, 0.625], ["O", "16f", 0.1758, 0.0471, 0.8383]], "relaxed_in": "r²SCAN+U (U = 2.4 eV on Ni)", "starting_structure": "a calculated one from the Materials Project"}, "ground_state": {"method": "r²SCAN+U", "program": "dft", "energy_above_hull_meV_per_atom": 76, "magnetic_order": "antiferromagnetic"}, "notes_on_the_results": {"notes": ["The gap of these bands, 0.75 eV, is well under HSE06's, 1.72, but HSE06 can overstate the gaps of such compounds, so either may be the nearer."], "on_the_method": {"known_error": "We have no test on magnets or on bands as narrow as its electrons' and holes', whose masses depend strongly on the functional and the U, and whose real carriers often hop as small polarons."}}, "run_times": {"this_property": ["r²SCAN+U single point with band energies, 5 runs (14 atoms, 300 k-points, spin-polarised): from 15 s (bands at 1 k-point) to 54 s (bands at 320 k-points) on 16 vCPUs (AMD EPYC), summing to 2.8 min.", "BoltzTraP2, band interpolation and Boltzmann transport (14 atoms, 10 bands, 325 irreducible k-points): 9 s on 4 vCPUs (AMD EPYC).", "Together these used 46 vCPU-minutes."]}}